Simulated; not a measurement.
{"formula": "CaCoB4", "space_group": "Pbam", "property": "optical response and colour of a metal", "method": {"name": "r²SCAN", "program": "dft", "known_error": "In our tests on 21 metals, its reflectance near 633 nm missed the measured one by 4 percentage points in the median, but by 19 to 28 in copper, TiN and AuAl₂, and in an earlier test by 38 in VN."}, "notes": ["The spectrum is that of independent particles, without local fields or spin–orbit coupling. The free electrons' damping isn't calculated, but taken as 0.1 eV. The transitions between bands are smeared by 0.1 eV, and their lifetimes, which would smooth peaks and dips, are left out.", "A reflectance is a flat surface's at normal incidence, and the colour is that of its mirror reflection in daylight. They and ε are means over polarisations. The film is free-standing and has that mean ε, and the sunlight is AM1.5G. The sphere is far smaller than the wavelength, and a value for a range is a mean over photon energy.", "The lowest plasmon is taken as the first energy at which ε₁ rises through zero with an ε₂ under 2, or under 5 if that zero is sharp. The strongest peak of energy loss can lie far higher. Over 8 eV ε₁ often grazes zero, so the plasmon can be many eV wide, and another zero could have counted. Its energy hasn't been tested against measurement.", "The remaining notes are on the crystal's structure and ground state.", "r²SCAN puts the magnetic metals Cr, Fe and Co too low in energy beside many of their compounds, so one that has been made can seem unstable, most of all where that element is among its competing phases."], "values": {"unscreened_plasma_energy_of_free_electrons_eV": 1.9, "least_unscreened_plasma_energy_over_polarisations_eV": 1.62, "polarisation_of_plasmon_and_onset": "along b", "lowest_plasmon_eV": 20.0, "interband_onset_eV": null, "reflectance_percent": {"450 nm": 41, "550 nm": 46, "633 nm": 44, "650 nm": 44}, "permittivity_at_633_nm": {"ε1": 12, "ε2": 16}, "interband_ε2": {"0.5 eV": 14, "0.75 eV": 15, "1 eV": 15, "1.25 eV": 12, "1.5 eV": 14, "2 eV": 16, "3 eV": 16, "5 eV": 6.3}, "colour_CIELAB": {"L*": 73, "a*": -1, "b*": 3, "C*": 4}, "sunlight_absorbed_by_an_opaque_piece_percent": 56, "daylight_through_a_10_nm_film_percent": 26, "width_of_hyperbolic_range_eV": 0.0, "absorption_of_a_small_sphere_in_water_um2_per_um3": {"400 to 700 nm": 12, "700 to 1350 nm": 4.2}, "mean_interband_ε2_from_800_to_2500_nm": 14}, "structure": {"cell": {"a": 5.919, "b": 11.458, "c": 3.297}, "sites": [["Ca", "4g", 0.1263, 0.1509, 0], ["Co", "4g", 0.1332, 0.4122, 0], ["B", "4h", 0.024, 0.6889, 0.5], ["B", "4h", 0.1109, 0.5457, 0.5], ["B", "4h", 0.1412, 0.9683, 0.5], ["B", "4h", 0.2202, 0.8177, 0.5]], "relaxed_in": "r²SCAN", "starting_structure": "a calculated one from the Alexandria database"}, "ground_state": {"method": "r²SCAN", "program": "dft", "energy_above_hull_meV_per_atom": 53, "magnetic_order": "none"}, "notes_on_the_results": {"notes": ["The free electrons' plasma energy is 1.90 eV (1.9 along a, 2.1 along b and 1.6 along c). The plasmon is given for light polarised along b, where the crystal conducts best. That polarisation's ε₁ first rises through zero at 0.57 eV, but with an ε₂ of 16 that is too damped to count as a plasmon. The lowest zero that is sharp, or has little loss, is the plasmon at 20.00 eV.", "Up to 8 eV, the mean ε₂ of the transitions between bands has a local peak of 18 at 2.2 eV. For light polarised along b, the ε₂ of the transitions between bands is already over 1 at 0.3 eV, the lowest energy that is looked at, so no onset is given. A clear window, in which it stays under 1 just above the plasmon, is looked for only where the plasmon lies under 5 eV.", "At 633 nm, depending on the polarisation, it reflects 41% along a, 42% along b and 49% along c, a contrast of 8 points.", "The absorption of a small sphere of it in water has no strong, clear peak between 0.5 and 5 eV, but rises to 60 μm² per μm³ by 5 eV. The sphere's plasmon needs ε₁ near −3.5 and a small ε₂.", "From 3.06 eV to 6.35 eV, ε₁ is negative for one polarisation and positive for another, and that is the widest of several such stretches. But to count as hyperbolic it has to be larger in size than ε₂ in both, and no such range is 0.05 eV wide. Within that stretch it comes nearest at 5.33 eV, where ε is 2.3 + 5.6i along a, 2.1 + 5.5i along b and −2.1 + 5.3i along c."]}, "run_times": {"this_property": ["r²SCAN single point with independent-particle optics (24 atoms, 288 k-points, 144-point k-mesh for the optics, 198 bands, k·p interpolation between the k-points): 38 s on 16 vCPUs (AMD EPYC)."]}}